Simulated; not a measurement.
{"formula": "Ru5Al6", "space_group": "Immm", "property": "electric field gradients and quadrupole couplings", "method": {"name": "r²SCAN", "program": "dft", "known_error": "In our tests on 74 crystals, 83 quadrupole couplings of various elements lay typically 10% from the measured ones, and within 25% four times in five, though small ones can be far off."}, "notes": ["The gradients are for atoms at rest. Vzz is the tensor's principal value of largest size. A coupling is the size of eQVzz/h, for the isotope's tabulated quadrupole moment Q (Stone, IAEA, INDC(NDS)-0833, 2021). A site's number counts its element's sites in the structure's order."], "caution": "Some of these results are doubtful; see the notes after them.", "structure": {"cell": {"a": 4.177, "b": 6.014, "c": 12.475}, "sites": [["Ru", "2a", 0, 0, 0], ["Ru", "4i", 0, 0, 0.3388], ["Ru", "4j", 0.5, 0, 0.1669], ["Al", "4h", 0, 0.2546, 0.5], ["Al", "8l", 0, 0.2482, 0.1668]], "relaxed_in": "r²SCAN", "starting_structure": "a calculated one from the Alexandria database"}, "values": {"sites": {"Ru1": {"Vzz_1e21_V_per_m2": 8.44, "asymmetry": 0.15, "isotope": "101Ru", "quadrupole_coupling_size_MHz": 93.8, "highest_NQR_line_MHz": 28.0}, "Ru2": {"Vzz_1e21_V_per_m2": -5.72, "asymmetry": 0.13, "isotope": "101Ru", "quadrupole_coupling_size_MHz": 63.7, "highest_NQR_line_MHz": 19.0}, "Ru3": {"Vzz_1e21_V_per_m2": 1.2, "asymmetry": 0.62, "isotope": "101Ru", "quadrupole_coupling_size_MHz": 13.3, "highest_NQR_line_MHz": 3.76}, "Al1": {"Vzz_1e21_V_per_m2": 1.86, "asymmetry": 0.46, "Vzz_axis": "along a", "isotope": "27Al", "quadrupole_coupling_size_MHz": 6.59, "highest_NQR_line_MHz": 1.9}, "Al2": {"Vzz_1e21_V_per_m2": 1.64, "asymmetry": 0.02, "Vzz_axis": "towards a neighbouring Ru", "isotope": "27Al", "quadrupole_coupling_size_MHz": 5.83, "highest_NQR_line_MHz": 1.75}}}, "ground_state": {"method": "r²SCAN", "program": "dft", "energy_above_hull_meV_per_atom": 108, "magnetic_order": "none"}, "notes_on_the_results": {"notes": ["By Löwdin's projections, Al1's p orbital along the axis of Vzz holds 0.61 electrons, and the two across it 0.71 each on average; Al2's p orbital along the axis of Vzz holds 0.64 electrons, and the two across it 0.71 each on average. These counts move charge from anions to cations, so they compare only between sites with like neighbours, and to about 0.03 electron. In our tests an imbalance of under 0.2 electron followed the gradient poorly.", "At Ru1, Ru2 and Ru3, a coarser mesh of k-points may change the gradient by up to a quarter, or by 0.04 × 10²¹ V/m² where it is small."]}, "run_times": {"this_property": ["r²SCAN single point with electric field gradients (11 atoms, 1,125 k-points): 10 s on 16 vCPUs (AMD EPYC).", "r²SCAN single point with electric field gradients (11 atoms, 540 k-points): 15 s on 4 vCPUs (Intel Xeon).", "r²SCAN single point (11 atoms, 512 k-points): 22 s on 4 vCPUs (AMD EPYC).", "Together these used 5.1 vCPU-minutes."]}}